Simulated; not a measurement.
{"step": "CH3NH2* → CH3* + NH2*", "face": "NiSi(010)", "about": "Part of a network of reactions for the thermal atomic layer deposition of NiSi on itself. The slab was cut from the crystal at rev-vdW-DF2's lattice (a = 5.156, b = 3.364, c = 5.600 Å), and is 6.7 Å thick, with its lowest 40% of atoms held and Ni and Si outermost. In rev-vdW-DF2 its surface energy is 16% above that of the lowest face that was tried, (111), at chemical potentials midway between those of the film's equilibria with its two neighbouring solids. In rev-vdW-DF2's tests of this slab with Cl, CO and an adatom, a finer k-mesh than the energies' moved an energy of adsorption by up to 0.01 eV (0.9%), a wider cell (where the site was the same) by 0.05 eV (3.9%), and more held layers by 0.03 eV (2.3%), where the percentages are of those energies' mean size. Large adsorbates in the wide cell also shift the top atoms sideways, by up to 0.5 Å, which those tests don't cover. ", "method": "Plane-wave PAW DFT in our DFT code. rev-vdW-DF2 made the structures and vibrations, from starts that learned potentials proposed, and r²SCAN+rVV10, optB88-vdW and RPBE are single points on those structures. optB88-vdW is close kin to rev-vdW-DF2, so their agreement shows little, and RPBE has no dispersion, so it binds large fragments too weakly. A star marks what is adsorbed. Each fragment is alone in its cell on a clean face, where a film that grows is crowded and rough. Energies are electronic, with no zero-point energy unless they say so. The slab is Ni40Si40, with its lowest 32 atoms held, in a cell of 1.16 nm² by 22.5 Å, with a dipole correction. Its k-mesh is 2×2 shifted for structures and 3×3 shifted for energies, which are extrapolated from a Gaussian smearing of 0.2 eV. Each energy had a search for lower electronic states. rev-vdW-DF2's also tested for a magnet, and the other methods have spin only where it found one. Wavenumbers are with the slab held still, so by the reduced mass the stretch of a bond to one of its atoms is too low, by up to about half where that atom is much the lighter. Reactants and products are each at their lowest found, and apart, from runs that aren't among those timed here. Free molecules and solids were relaxed in rev-vdW-DF2 too, in cells and meshes of their own, and each method has one cutoff for them and the slab. Atoms count as bonded within 1.22 times the sum of their covalent radii plus 0.1 Å, and hollows of different stacking aren't told apart.", "search": "The learned potential PET-MAD began 18 scans and 40 guesses with the bonds half made, and refined the lowest, which it also tried at 24 other places. Another learned potential climbed from 32 copies of the lowest tops. DFT tried 4 of the lowest paths, and a lower one may exist. Moves between sites and conformers are taken to be faster than the step. One calculator jumped between all these structures, which is the likely cause of any warning on its trajectory's energy.", "known_errors": ["Against 15 barriers of small molecules on Ru, Rh, Ir and NiAl, derived from measurements (three are those of functionals that match molecular beams, one of them RPBE), the mean absolute error was 0.41 eV (46% of the mean size) in rev-vdW-DF2, 0.50 (55%) in r²SCAN+rVV10, 0.35 (39%) in optB88-vdW and 0.16 (18%) in RPBE. On average rev-vdW-DF2 put the 7 from the gas 0.56 eV (77%) too low, the 5 splittings on the surface 0.29 eV (31%) too low and the 3 recombinations 0.28 eV (22%) too high. In rev-vdW-DF2, 29 differences between them of over 0.2 eV (0.87 on average) were 58% off, and 86% had the right sign. So rev-vdW-DF2 missed our pass mark (0.2 eV and 25%, with differences under 50% off and 85% right in sign). RPBE met it. Trends between faces are barely tested. No measured case had a halogen, a precursor or a large ligand, or was on Mo or a silicide.", "A random 162 steps were searched again on PET-MAD alone, about three times as hard and from another seed. In rev-vdW-DF2 its top was over 0.1 eV lower (about 14% of a typical barrier) in 24, and that much higher in 11. Only 10 of the lower ones were converged saddles that lead to the products, and those were at most 0.5 eV lower.", "As a test of the program alone, VASP made r²SCAN+rVV10 single points on the same structures for 1099 steps of smaller fragments without spin. Its barriers differed from our DFT code's by a mean 0.004 eV (0.6% of their mean size), and by at most 0.03."], "outcome": "The top is a saddle that was converged on DFT's forces, with a negative curvature along its mode. DFT relaxations from its two sides gave the structures before and after it. Those could stop at 0.05 eV/Å, so either may be a shelf and no true minimum.", "top_above_the_reactants_eV": {"rev-vdW-DF2": 1.96, "r²SCAN+rVV10": 2.1, "optB88-vdW": 1.91, "RPBE": 2.0, "range": "0.19 eV, 10% of their mean size (0.19 eV without RPBE)"}, "top_above_the_free_molecule_eV": {"rev-vdW-DF2": 0.53, "r²SCAN+rVV10": 0.46, "optB88-vdW": 0.5, "RPBE": 1.25, "range": "0.79 eV, 115% of their mean size (0.07 eV without RPBE)", "signs": "agree"}, "reaction_energy_eV": {"rev-vdW-DF2": -0.81, "r²SCAN+rVV10": -0.98, "optB88-vdW": -0.85, "RPBE": -0.73, "range": "0.25 eV, 30% of their mean size (0.17 eV without RPBE)", "signs": "agree"}, "rates": {"about": "By transition-state theory, at kT/h over the highest in free energy of the top and the two sides, with no tunnelling, diffusion or count of equivalent paths. Where two fragments meet, a constant is per site, and is to be multiplied by both coverages. The adsorbate's atoms vibrate harmonically on a rigid slab, with imaginary modes and those under 50 cm⁻¹ raised to that, which understates the entropy of what is loosely bound.", "°C": [200, 300, 400], "forward": {"rev-vdW-DF2_zero_point_change_to_the_top_eV": -0.18, "rev-vdW-DF2_prefactor_over_the_top_at_300_°C_per_s": "1.7e+13", "log10_rate_constant_per_s": {"rev-vdW-DF2": [-5.9, -2.5, 0.0], "r²SCAN+rVV10": [-7.4, -3.7, -1.1], "optB88-vdW": [-5.4, -2.0, 0.4], "RPBE": [-6.3, -2.8, -0.3], "range": [2.0, 1.7, 1.5], "range_without_RPBE": [2.0, 1.7, 1.5]}}, "backward": {"rev-vdW-DF2_zero_point_change_to_the_top_eV": -0.06, "rev-vdW-DF2_prefactor_over_the_top_at_300_°C_per_s": "3.8e+13", "log10_rate_constant_per_s": {"rev-vdW-DF2": [-15.4, -10.3, -6.7], "r²SCAN+rVV10": [-18.7, -13.0, -9.0], "optB88-vdW": [-15.2, -10.1, -6.5], "RPBE": [-14.9, -9.9, -6.3], "range": [3.8, 3.1, 2.7], "range_without_RPBE": [3.5, 2.9, 2.5]}}, "from_the_gas": {"about": "Of an ideal gas that is trapped at every collision, and then either leaves or takes this step, on 15 sites a nm².", "collisions_per_site_and_s_at_10_Pa": [14000.0, 13000.0, 12000.0], "log10_chance_per_collision": {"rev-vdW-DF2": [-8.5, -7.5, -6.7], "r²SCAN+rVV10": [-7.7, -6.9, -6.2], "optB88-vdW": [-8.1, -7.2, -6.5], "RPBE": [-16.2, -13.8, -12.1], "range": [8.5, 6.9, 5.9], "range_without_RPBE": [0.8, 0.6, 0.5]}}}, "in_rev-vdW-DF2": {"apart": {"CH3NH2*": "N to 1 Si", "CH3*": "C to 1 Si", "NH2*": "N to 2 Si"}, "along_the_path": {"before": {"eV_against_the_top_on_the_structures_mesh": -1.89, "parting_C1–N5_Å": 1.49, "bonded": "N to 1 Si"}, "top": {"eV_against_the_top_on_the_structures_mesh": 0.0, "parting_C1–N5_Å": 2.22, "bonded": "N to 1 Si"}, "after": {"eV_against_the_top_on_the_structures_mesh": -2.54, "parting_C1–N5_Å": 3.18, "bonded": "C to 1 Si; N to 1 Si"}}, "at_the_top": {"bonds_to_the_slab_Å": {"N5–Si(s)": [1.8]}, "own_bonds_Å": {"C1–H2": 1.09, "C1–H3": 1.09, "C1–H4": 1.09, "N5–H6": 1.03, "N5–H7": 1.03}, "bader_charge_e": -0.48, "bader_charges_e": {"C1": -0.07, "H2": 0.05, "H3": 0.04, "H4": 0.04, "N5": -1.3, "H6": 0.38, "H7": 0.37}, "work_function_eV": {"clean": 5.01, "with_it": 4.32}, "largest_move_of_a_slab_atom_Å": 0.11, "wavenumbers_cm-1": "501i 80 116 138 142 220 444 489 598 685 762 844 976 1351 1384 1484 2978 3123 3145 3299 3418", "structure_Å": "C1 0.00 0.00 2.49; H2 1.04 -0.17 2.20; H3 -0.68 -0.83 2.30; H4 -0.17 0.50 3.44; N5 0.04 2.06 1.66; H6 -0.96 2.29 1.77; H7 0.57 2.47 2.44; Si(s) 0.76 2.39 0.04"}}, "notes": ["No barrier was sought between the gas and its adsorbed state."], "run_times": ["a search for a fragment's poses with the learned potential PET-MAD (87 atoms): 237 s on 16 vCPUs (Intel Xeon).", "a search for a step's saddles with the learned potential PET-MAD (87 atoms): 2,216 s on 16 vCPUs (AMD EPYC).", "rev-vdW-DF2 search for a saddle and its ends in our DFT code, with the learned potential PET-MAD choosing the steps, 2 runs (87 atoms): 952 to 1,193 s each on 16 vCPUs (AMD EPYC).", "rev-vdW-DF2 relaxation of a slab in our DFT code (80 atoms): 40 s on 16 vCPUs (Intel Xeon).", "rev-vdW-DF2 single point on a slab in our DFT code, with a search for lower electronic states, 3 runs (80 to 87 atoms): 25 to 385 s each on 16 vCPUs (AMD EPYC, Intel Xeon).", "r²SCAN+rVV10 single point on a slab in our DFT code, with a search for lower electronic states, 2 runs (80 to 87 atoms): 144 to 243 s each on 16 vCPUs (AMD EPYC, Intel Xeon).", "optB88-vdW single point on a slab in our DFT code, with a search for lower electronic states, 2 runs (80 to 87 atoms): 48 to 82 s each on 16 vCPUs (Intel Xeon).", "RPBE single point on a slab in our DFT code, with a search for lower electronic states, 2 runs (80 to 87 atoms): 28 to 69 s each on 16 vCPUs (AMD EPYC).", "searches for saddles and their ends with a learned potential, and not DFT (87 atoms): 30 s on one shared H100.", "rev-vdW-DF2 force constants of an adsorbate by finite differences in our DFT code, 2 runs (87 atoms): 385 to 403 s each on 16 vCPUs (AMD EPYC, Intel Xeon)."]}